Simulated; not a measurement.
{"formula": "Hf3AgC", "space_group": "Cmcm", "property": "optical response and colour of a metal", "method": {"name": "r²SCAN", "program": "dft", "known_error": "In our tests on 21 metals, its reflectance near 633 nm missed the measured one by 4 percentage points in the median, but by 19 to 28 in copper, TiN and AuAl₂, and in an earlier test by 38 in VN."}, "notes": ["The spectrum is that of independent particles, without local fields or spin–orbit coupling. The free electrons' damping isn't calculated, but taken as 0.1 eV. The transitions between bands are smeared by 0.1 eV, and their lifetimes, which would smooth peaks and dips, are left out.", "A reflectance is a flat surface's at normal incidence, and the colour is that of its mirror reflection in daylight. They and ε are means over polarisations. The film is free-standing and has that mean ε, and the sunlight is AM1.5G. The sphere is far smaller than the wavelength, and a value for a range is a mean over photon energy.", "r²SCAN puts the filled d bands of Ag too high, so any transitions from them begin too low, in a true metal by some tenths of an eV.", "The lowest plasmon is taken as the first energy at which ε₁ rises through zero with an ε₂ under 2, or under 5 if that zero is sharp. The strongest peak of energy loss can lie far higher. Over 8 eV ε₁ often grazes zero, so the plasmon can be many eV wide, and another zero could have counted. Its energy hasn't been tested against measurement."], "structure": {"cell": {"a": 3.326, "b": 11.731, "c": 8.982}, "sites": [["Hf", "4c", 0, 0.047, 0.25], ["Hf", "8f", 0, 0.3752, 0.0511], ["Ag", "4c", 0, 0.7474, 0.25], ["C", "4a", 0, 0, 0]], "relaxed_in": "r²SCAN", "starting_structure": "a calculated one from the Alexandria database"}, "values": {"unscreened_plasma_energy_of_free_electrons_eV": 3.04, "least_unscreened_plasma_energy_over_polarisations_eV": 2.4, "polarisation_of_plasmon_and_onset": "along a", "lowest_plasmon_eV": 16.06, "interband_onset_eV": null, "reflectance_percent": {"450 nm": 36, "550 nm": 51, "633 nm": 55, "650 nm": 55}, "permittivity_at_633_nm": {"ε1": -2.5, "ε2": 17}, "interband_ε2": {"0.5 eV": 47, "0.75 eV": 37, "1 eV": 30, "1.25 eV": 26, "1.5 eV": 23, "2 eV": 16, "3 eV": 8.4, "5 eV": 7.1}, "plasmonic_quality_−ε1/ε2_at_633_nm": 0.14, "colour_CIELAB": {"L*": 76, "a*": -1, "b*": 15, "C*": 15}, "sunlight_absorbed_by_an_opaque_piece_percent": 47, "daylight_through_a_10_nm_film_percent": 32, "width_of_hyperbolic_range_eV": 0.0, "absorption_of_a_small_sphere_in_water_um2_per_um3": {"400 to 700 nm": 21, "700 to 1350 nm": 5.5}, "mean_interband_ε2_from_800_to_2500_nm": 31}, "ground_state": {"method": "r²SCAN", "program": "dft", "energy_above_hull_meV_per_atom": 36, "magnetic_order": "none"}, "notes_on_the_results": {"notes": ["The free electrons' plasma energy is 3.04 eV (3.7 along a, 2.4 along b and 2.9 along c). The plasmon is given for light polarised along a, where the crystal conducts best. That polarisation's ε₁ first rises through zero at 2.37 eV, but with an ε₂ of 7.4 that is too damped to count as a plasmon. The lowest zero that is sharp, or has little loss, is the plasmon at 16.06 eV.", "For light polarised along a, the ε₂ of the transitions between bands is already over 1 at 0.3 eV, the lowest energy that is looked at, so no onset is given. A clear window, in which it stays under 1 just above the plasmon, is looked for only where the plasmon lies under 5 eV.", "At 633 nm, depending on the polarisation, it reflects 57% along a, 54% along b and 53% along c, a contrast of 4 points.", "The absorption of a small sphere of it in water has no strong, clear peak between 0.5 and 5 eV, but rises to 45 μm² per μm³ by 5 eV. The sphere's plasmon needs ε₁ near −3.5 and a small ε₂.", "From 0.35 eV to 1.90 eV, ε₁ is negative for one polarisation and positive for another, and that is the widest of several such stretches. But to count as hyperbolic it has to be larger in size than ε₂ in both, and no such range is 0.05 eV wide. Within that stretch it comes nearest at 0.92 eV, where ε is −12 + 34i along a, 13 + 32i along b and 2.5 + 35i along c."]}, "run_times": {"this_property": ["r²SCAN single point with independent-particle optics (10 atoms, 432 k-points, 216-point k-mesh for the optics, 186 bands, k·p interpolation between the k-points): 1.8 min on 4 vCPUs (AMD EPYC)."]}}